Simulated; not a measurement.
{"formula": "Mg3RhGa4", "space_group": "C2/m", "property": "plasma frequency and Fermi velocity", "method": {"name": "r²SCAN", "program": "The DFT code and BoltzTraP2 26.3.1", "known_error": "In our tests on 28 metals, its plasma frequencies missed the measured ones by 13% in the median and were mostly too high, most of all in the magnets Fe and FeSn, at 1.7 and 2.6 times the measured."}, "notes": ["BoltzTraP2 interpolated the bands from 1214 irreducible k-points. The sums over the Fermi surface are at 300 K, without spin–orbit coupling. The plasma frequency is Drude's, unscreened. All electrons are taken to have one mean free path λ, which isn't calculated. Correlations that make electrons heavier are left out."], "structure": {"cell": {"a": 11.964, "b": 4.343, "c": 5.675, "beta": 101.4}, "sites": [["Mg", "2a", 0, 0, 0], ["Mg", "4i", 0.298, 0, 0.1933], ["Rh", "2d", 0, 0.5, 0.5], ["Ga", "4i", 0.114, 0, 0.5188], ["Ga", "4i", 0.3456, 0, 0.7413]], "relaxed_in": "r²SCAN", "starting_structure": "a calculated one from the Alexandria database"}, "values": {"plasma_frequency_eV": 4.77, "rms_fermi_velocity_1e5_m_per_s": 7.55, "resistivity_times_mean_free_path_1e-16_ohm_m2": 17.5, "lowest_plasma_frequency_eV": 3.93, "highest_plasma_frequency_eV": 5.9, "resistivity_times_mean_free_path_along_best_axis_1e-16_ohm_m2": 12.3, "resistivity_times_mean_free_path_along_worst_axis_1e-16_ohm_m2": 23.9}, "ground_state": {"method": "r²SCAN", "program": "dft", "energy_above_hull_meV_per_atom": 103, "magnetic_order": "none"}, "notes_on_the_results": {"notes": ["The plasma frequency is 5.90 eV along b, 4.26 at 22° from the normal to the ab plane and 3.93 along [10−1], with a root mean square of 4.77. On their own k-mesh, these sums have 0.28 states per eV and atom at the Fermi level.", "The resistivity times λ is 12.3 × 10⁻¹⁶ Ω m² along b, 20.8 at 23° from the normal to the ab plane and 23.9 along [10−1], with a harmonic mean of 17.5."]}, "run_times": {"this_property": ["r²SCAN single point with band energies, 5 runs (8 atoms, 360 k-points): from 13 s (bands at 164 k-points) to 22 s (bands at 320 k-points) on 16 vCPUs, summing to 84 s.", "BoltzTraP2, band interpolation and Boltzmann transport, 3 runs (8 atoms, 5 bands): from 11 s (164 irreducible k-points) to 18 s (1,214 irreducible k-points) on 4 vCPUs (AMD EPYC), summing to 42 s.", "Together these used 25 vCPU-minutes."]}}